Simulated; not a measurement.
{"formula": "CaYIr2Al", "space_group": "Imm2", "property": "electric field gradients and quadrupole couplings", "method": {"name": "r²SCAN", "program": "dft", "known_error": "These runs use's own PAW data, which differ from the ground state's."}, "notes": ["The gradients are for atoms at rest. Vzz is the tensor's principal value of largest size. A coupling is the size of eQVzz/h, for the isotope's tabulated quadrupole moment Q (Stone, IAEA, INDC(NDS)-0833, 2021).", "Spin–orbit coupling is left out, which can move the gradients at and beside Ir. In our tests it moved some heavy elements' by next to nothing, and Bi's in Bi₂Se₃ by over half."], "caution": "Some of these results are doubtful; see the notes after them.", "values": {"sites": {"Ca": {"Vzz_1e21_V_per_m2": -3.33, "asymmetry": 0.2, "isotope": "43Ca", "quadrupole_coupling_size_MHz": 3.28, "highest_NQR_line_MHz": 0.701}, "Y": {"Vzz_1e21_V_per_m2": -8.07, "asymmetry": 0.64}, "Ir": {"Vzz_1e21_V_per_m2": -41.1, "asymmetry": 0.35, "Vzz_axis": "along b (towards a neighbouring Ir)", "isotope": "191Ir", "quadrupole_coupling_size_MHz": 811, "highest_NQR_line_MHz": 414}, "Al": {"Vzz_1e21_V_per_m2": 5.07, "asymmetry": 0.47, "isotope": "27Al", "quadrupole_coupling_size_MHz": 18.0, "highest_NQR_line_MHz": 5.19}}}, "structure": {"cell": {"a": 3.997, "b": 5.786, "c": 8.727}, "sites": [["Ca", "2a", 0, 0, 0], ["Y", "2a", 0, 0, 0.4005], ["Ir", "4d", 0, 0.2644, 0.705], ["Al", "2b", 0, 0.5, 0.203]], "relaxed_in": "r²SCAN", "starting_structure": "a calculated one from the Open Quantum Materials Database"}, "ground_state": {"method": "r²SCAN", "program": "dft", "energy_above_hull_meV_per_atom": 0, "magnetic_order": "none"}, "notes_on_the_results": {"notes": ["By Löwdin's projections in the DFT code, Ir's d orbitals hold 8.23 electrons, and dxy + dx²−y² − (dxz + dyz)/2 − dz² is +0.13, with z along the axis of Vzz. These counts move charge from anions to cations, so they compare only between sites with like neighbours, and to about 0.03 electron. A positive imbalance makes Vzz more positive, but uneven p orbitals, which aren't counted, often outweigh it.", "The gradient at Ir is less sure than the known error says.", "At Ca, Y and Al, a coarser mesh of k-points may change the gradient by up to a quarter, or by 0.04 × 10²¹ V/m² where it is small."]}, "run_times": {"this_property": ["r²SCAN single point with electric field gradients (5 atoms, 4,608 k-points): 3.0 min on 4 vCPUs (Intel Xeon).", "r²SCAN single point with electric field gradients on a coarser k-mesh as a check (5 atoms, 1,944 k-points): 25 s on 4 vCPUs (Intel Xeon).", "r²SCAN single point (5 atoms, 864 k-points): 22 s on 4 vCPUs (AMD EPYC).", "Together these used 15 vCPU-minutes."]}}